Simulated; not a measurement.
{"formula": "Ga2O3", "space_group": "C2/m", "property": "a dopant's or impurity's charge states, levels and formation energy", "of": {"defect": "La on Ga's site", "site": ["Ga", "4i", 0.3413, 0, 0.1856]}, "series": ["Guests on Ga's site in Ga2O3 (C2/m)", "La on Ga's site in different crystals"], "results": {"r²SCAN": {"method": {"name": "r²SCAN supercell at one k-point, searched from several starting structures in PBEsol, corrected for its size, and set against HSE06's band edges, with the energies of the states that are stable or nearly so from a larger supercell of 160 atoms", "program": "VASP 6.6.1 for the supercells and the alignment of the band edges, and our DFT code for the host's permittivities, gap in HSE06 and competing phases, with our own scripts for the search, the relaxations and the size correction", "known_error": "As it's run here, against 16 measured levels of s and p elements on a site (12 in Si or Ge), this method was 0.09 eV off on average, or 7% of the gap (34% at worst), where guessing mid-gap is 31% off. That passed our mark. It gave no value for 2 more. The tests of the method as it's run here weren't blind: the calculation, and our rules for which values count, were refined after results on those cases had been seen, though nothing was fitted to them. Formation energies were checked only for 8 interstitial 3d metals in Si, and were 0.43 eV (16%) from measured ones on average, and mostly too low.", "formation_energies": "They are VASP's, all raised by 0.02 eV, which is our DFT code's difference from it on single points at a charge of 0, each with its own elements. That is because VASP's PAW files here are lighter."}, "values": {"host_band_gap_in_HSE06_eV": 4.2, "stable_charges": [0], "transition_levels": [], "formation_energy_with_fermi_level_at_valence_band_top_eV": {"0": 2.47}, "formation_energy_with_fermi_level_in_mid_gap_eV": 2.47, "growth_for_these_energies": {"favours_the_defect": "most", "chemical_potentials_from_elements_at_0_K_eV": {"La": -4.54}, "in_equilibrium_with": ["solid La₃Ga₅O₁₂ from the Materials Project"]}}, "bader_charges": {"method": "Bader's partition of r²SCAN's density in our DFT code, on VASP's structures and spins, in units of e. They are usually much smaller than formal charges.", "by_the_cell's_charge": {"0": {"guest": 2.13, "atom_that_it_replaces": 2.03, "nearest_neighbours": [{"element": "O", "count": 6, "mean_charge": -1.34, "in_the_perfect_crystal": -1.33}]}}}, "second_code": {"method": "Our DFT code repeated the stable states in r²SCAN as single points on VASP's structures and spins, with its own PAW files and its own energies of the elements. It then searched each for a lower electronic state, with the spin free and the atoms held. The structures, the band edges, any change in a larger supercell and any hydrogen-like estimate are taken from the first calculation, so those aren't checked. For a localised carrier only the closed shell at its structure was repeated, since its energy is taken from that.", "formation_energy_from_the_elements_in_mid_gap": {"VASP_eV": -1.92, "dft_eV": -1.91, "difference_as_percent": 1.0}, "search_by_charge": {"0": "It found no state more than 0.05 eV lower."}}}, "HSE06": {"method": {"name": "HSE06 supercell at one k-point, with the atoms relaxed from where r²SCAN left them after a search in PBEsol, and corrected for its size, with r²SCAN's changes of energy in a larger supercell of 160 atoms", "program": "Our DFT code, after the semilocal runs in VASP 6.6.1, with our own scripts for the search, the relaxations and the size correction", "known_error": "As it's run here, against 18 measured levels of s and p elements on a site (13 in Si or Ge), this method was 0.08 eV off on average, or 9% of the gap (36% at worst), and mostly too high, where guessing mid-gap is 32% off. That passed our mark. The tests of the method as it's run here weren't blind: the calculation, and our rules for which values count, were refined after results on those cases had been seen, though nothing was fitted to them."}, "values": {"host_band_gap_eV": 4.21, "stable_charges": null, "transition_levels": [{"charges": "+1/0", "above_valence_band_eV": null, "below_conduction_band_eV": null}]}}, "DD-RSH-CAM": {"method": {"name": "DD-RSH-CAM supercell at one k-point, with the atoms relaxed from where r²SCAN left them after a search in PBEsol, and corrected for its size, with r²SCAN's changes of energy in a larger supercell of 160 atoms", "program": "Our DFT code, after the semilocal runs in VASP 6.6.1, with our own scripts for the search, the relaxations and the size correction", "known_error": "As it's run here, against 16 measured levels of s and p elements on a site (13 in Si or Ge), this method was 0.10 eV off on average, or 10% of the gap (42% at worst), and mostly too high, where guessing mid-gap is 31% off. That passed our mark. It gave no value for 2 more. The tests of the method as it's run here weren't blind: the calculation, and our rules for which values count, were refined after results on those cases had been seen, though nothing was fitted to them."}, "values": {"host_band_gap_eV": 5.72, "stable_charges": null, "transition_levels": [{"charges": "+1/0", "above_valence_band_eV": null, "below_conduction_band_eV": null}]}}}, "formation_energy_from_the_elements_in_mid_gap": {"about": "The guest comes from its element at 0 K, and any atom that it replaces returns to its own, so no compound limits their chemical potentials. The Fermi level is in the middle of HSE06's gap, and each method has its own lowest charge there. The elements have r²SCAN's structures and magnetic orders in each method, but for weak moments and moves worth under 0.05 eV, and any change that r²SCAN found in a larger supercell is added in each. Unless it's noted otherwise, the r²SCAN and rev-vdW-DF2 values are VASP's, shifted by our DFT code's difference from it on single points in r²SCAN. The HSE06 value comes from the same code and supercells as its levels, with no dispersion forces. The rev-vdW-DF2 value comes from single points in VASP on r²SCAN's structures and spins, at each charge within 0.5 eV of the lowest in r²SCAN. HSE06's and rev-vdW-DF2's formation energies haven't been checked against measurements. HSE06's value rests on elemental La, and a hybrid is poorly suited to a metal with partly filled d bands.", "r²SCAN": {"program": "VASP, shifted towards our DFT code", "charge": 0, "energy_eV": -1.91}, "HSE06": {"program": "our DFT code", "charge": 0, "energy_eV": -1.89, "by_charge_with_fermi_level_at_valence_band_top_eV": {"0": -1.89}}, "rev-vdW-DF2": {"program": "VASP, shifted towards our DFT code", "charge": 0, "energy_eV": -1.78}, "agreement": {"on_the_sign": "they agree", "spread_eV": 0.13, "spread_as_percent_of_the_mean_size": 7}}, "explaining_quantities": {"about": "These are for the first supercell, and the charges that came out stable, except those whose energy is only an estimate. Each functional relaxes from the last one's structure, and stops once it's predicted to gain under 8 meV more (16 in r²SCAN, after its first step), so distances may be a few hundredths of an Å off its own minimum, or still the last one's. One k-point can split bonds that should be equal, by as much as 6% for a soft centre in a narrow gap, and so a splitting of that size doesn't show a real distortion. A guest's move off its site may be false too. Orbitals are Kohn–Sham ones at the supercell's one k-point, which misses the band edges, and count from that functional's own valence-band top with no correction for the cell's charge, so they aren't transition levels. The nearest atoms needn't all be bonded.", "host_band_edges_on_r²SCAN's_structure_with_the_mean_potentials_aligned": {"r²SCAN": {"valence_band_top_eV": 0.0, "conduction_band_bottom_eV": 3.0}, "HSE06": {"valence_band_top_eV": -0.86, "conduction_band_bottom_eV": 3.34}}, "host_static_permittivity_in_r²SCAN_principal_values": [10.1, 10.5, 12.4], "r²SCAN": {"moments_and_shares": "within VASP's atomic spheres", "nearest_atoms_of_the_replaced_atom_Å": {"O": [1.94, 1.95, 1.95, 2.01, 2.07, 2.07]}, "by_charge": {"+1": {"is_settled": false, "nearest_atoms_Å": {"O": [2.24, 2.24, 2.35, 2.37, 2.44, 2.49, 2.78]}, "guest_off_its_site_Å": 0.41, "largest_move_of_a_host_atom_Å": 0.69, "percent_of_the_trapped_carrier_on_the_guest": 4}, "0": {"nearest_atoms_Å": {"O": [2.23, 2.26, 2.26, 2.4, 2.44, 2.45]}, "guest_off_its_site_Å": 0.32, "largest_move_of_a_host_atom_Å": 0.47, "the_cell's_moment_μB": 0, "highest_filled_orbital": {"eV": 0.08, "percent_on_the_guest": 6}, "lowest_empty_orbital": {"eV": 3.96, "percent_on_the_guest": 1}}}}, "HSE06": {"moments_and_shares": "Hirshfeld's and Voronoi's, in our DFT code", "nearest_atoms_of_the_replaced_atom_Å": {"O": [1.94, 1.94, 1.94, 2.01, 2.08, 2.08]}, "by_charge": {"+1": {"is_settled": false, "nearest_atoms_Å": {"O": [2.23, 2.25, 2.36, 2.36, 2.44, 2.48]}, "guest_off_its_site_Å": 0.38, "largest_move_of_a_host_atom_Å": 0.7, "the_cell's_moment_μB": 1, "moment_on_the_guest_μB": 0.02, "highest_filled_orbital": {"eV": -0.01, "percent_on_the_guest": 2}, "lowest_empty_orbital": {"eV": 1.78, "percent_on_the_guest": 3}}, "0": {"is_settled": false, "nearest_atoms_Å": {"O": [2.23, 2.26, 2.26, 2.38, 2.42, 2.43]}, "guest_off_its_site_Å": 0.29, "largest_move_of_a_host_atom_Å": 0.46, "the_cell's_moment_μB": 0, "highest_filled_orbital": {"eV": 0.08, "percent_on_the_guest": 5}, "lowest_empty_orbital": {"eV": 5.18, "percent_on_the_guest": 0}}}}, "DD-RSH-CAM": {"moments_and_shares": "Hirshfeld's and Voronoi's, in our DFT code", "nearest_atoms_of_the_replaced_atom_Å": {"O": [1.94, 1.94, 1.94, 2.01, 2.08, 2.08]}, "by_charge": {"+2": {"is_settled": false, "nearest_atoms_Å": {"O": [2.22, 2.22, 2.29, 2.37, 2.43, 2.47]}, "guest_off_its_site_Å": 0.48, "largest_move_of_a_host_atom_Å": 0.93, "the_cell's_moment_μB": 0, "highest_filled_orbital": {"eV": -0.06, "percent_on_the_guest": 1}, "lowest_empty_orbital": {"eV": 6.56, "percent_on_the_guest": 1}}, "+1": {"is_settled": false, "nearest_atoms_Å": {"O": [2.26, 2.26, 2.31, 2.37, 2.43, 2.48]}, "guest_off_its_site_Å": 0.33, "largest_move_of_a_host_atom_Å": 0.6, "the_cell's_moment_μB": 1, "moment_on_the_guest_μB": 0.0, "highest_filled_orbital": {"eV": 0.05, "percent_on_the_guest": 4}, "lowest_empty_orbital": {"eV": 4.18, "percent_on_the_guest": 0}}, "0": {"is_settled": false, "nearest_atoms_Å": {"O": [2.24, 2.25, 2.26, 2.39, 2.44, 2.45]}, "guest_off_its_site_Å": 0.28, "largest_move_of_a_host_atom_Å": 0.46, "the_cell's_moment_μB": 0, "highest_filled_orbital": {"eV": 0.05, "percent_on_the_guest": 4}, "lowest_empty_orbital": {"eV": 6.74, "percent_on_the_guest": 0}}}}}, "structure": {"host": {"relaxed_in": "r²SCAN", "relaxed_by": "our DFT code", "cell": {"a": 12.256, "b": 3.04, "c": 5.809, "beta": 103.81}, "sites": [["Ga", "4i", 0.0905, 0, 0.2948], ["Ga", "4i", 0.3413, 0, 0.1856], ["O", "4i", 0.1642, 0, 0.6091], ["O", "4i", 0.1733, 0, 0.0635], ["O", "4i", 0.4963, 0, 0.7562]], "starting_structure": "a measured one from the Crystallography Open Database"}, "defect_in_r²SCAN": {"supercell_vectors_Å": [[7.517, 1.52, -5.638], [-6.128, 7.599, -0.002], [4.74, 7.599, 5.643]], "the_16_nearest_atoms_from_the_guest_by_charge_Å": {"+1, not settled": [["O", -0.46, 1.97, 0.95], ["O", 2.24, 0.06, -0.12], ["O", -0.67, -1.98, 1.07], ["O", -2.06, 0.04, -1.17], ["O", 0.16, -1.63, -1.82], ["O", 0.16, 1.69, -1.82], ["O", 1.05, 0.03, 2.57], ["Ga", 0.15, 1.68, 2.66], ["Ga", 0.15, -1.58, 2.73], ["Ga", 0.0, -3.14, -0.43], ["Ga", 0.03, 3.2, -0.42], ["O", -2.67, 0.05, 1.92], ["Ga", -3.34, 0.05, 0.19], ["Ga", -1.72, -1.47, -2.52], ["Ga", -1.71, 1.58, -2.48], ["Ga", 3.08, -1.51, 0.22]], "0": [["O", 2.23, 0.01, 0.05], ["O", -0.59, 1.92, 1.04], ["O", -0.59, -1.92, 1.06], ["O", -2.14, 0.0, -1.1], ["O", 0.07, -1.69, -1.76], ["O", 0.06, 1.7, -1.76], ["O", 0.99, 0.0, 2.69], ["Ga", -0.06, -3.15, -0.3], ["Ga", 0.06, 1.63, 2.73], ["Ga", 0.06, -1.62, 2.73], ["Ga", -0.07, 3.16, -0.33], ["Ga", -1.8, -1.53, -2.41], ["Ga", -1.81, 1.54, -2.41], ["Ga", -3.39, -0.01, 0.27], ["O", -2.78, -0.01, 2.02], ["Ga", 3.02, 1.61, 0.33]]}}}, "notes": {"on all the methods": ["Charges from +2 to −2 were calculated, in a supercell of 80 atoms whose images lie 9.5 Å apart. There, at one mean-value k-point, away from Γ, VASP relaxed 81 defect structures with PBEsol, and then, with r²SCAN, the best at each charge that the defect held. A relaxation stops, often at its first step in the second functional, once it is predicted to gain under 4 meV more in the first or 8 meV in the second (16 after its first step), and that gain is counted. One that runs out of steps may have up to 50 meV left. The size correction (after Kumagai and Oba) uses a static permittivity of 10.1 to 12.5 by axis. Of the structures in PBEsol, 4 began from random distortions on the reported site, at a charge of 0. Where PBEsol left other forms near the best there, the lowest few were relaxed in r²SCAN too. Last, three in PBEsol began from the best structure of a nearby charge. That stage found no clearly lower state that is counted. Each of two sites of Ga had its own search through the charges. The numbers here are for the site Ga2, on which the defect costs least in r²SCAN, to within 0.1 eV, in mid-gap.", "The levels on the other site are only for information, and are from r²SCAN's energies in the first supercell, counted from HSE06's valence-band top. On Ga1 it costs 0.34 eV more in mid-gap, and has (+3/+1) unsettled at 0.17 eV; (+1/0) at 0.99 eV.", "An electron that might trap itself beside it wasn't sought.", "Only the nearest neighbours are listed, so longer bonds may be left out.", "An element's sites are numbered in the order in which the structure lists them.", "Every value leaves out spin–orbit coupling, which in r²SCAN hardly changes the host's gap.", "The host was relaxed with its symmetry kept. On a coarser k-mesh that both codes took, VASP's gap with the supercell's PAW files differs from our DFT code's in HSE06 by −0.022 eV (−0.5%), and in DD-RSH-CAM by −0.020 eV (−0.4%).", "DD-RSH-CAM's share of exact exchange comes from the electronic permittivity in r²SCAN, and wasn't made self-consistent. Fitted to the screening in the random-phase approximation on r²SCAN's bands, its inverse range is 1.48 Å⁻¹.", "The search can still miss a lower structure. In 91 settled defects of a random sample, twelve further random starting structures at each charge that they held lowered the least energy at some Fermi level by over 0.1 eV in 11, in r²SCAN's first supercell. The median of those falls was 0.4 eV (17% of the gap), and the largest 1.9 eV. Counting unstable charges too, 27 of 424 states fell by over 0.1 eV. This record's values include no such further random structures.", "To scale any error here, 0.1 eV is 2.4% of this crystal's gap in HSE06. The tests and other runs of ours that the methods' notes cite mostly used earlier builds of the programs."], "on r²SCAN": ["Aligned by the mean electrostatic potential, HSE06's valence-band top lies 0.86 eV below r²SCAN's, and its conduction-band bottom 0.34 eV above r²SCAN's, whose gap is 3.00 eV with the supercell's settings. Unless it is said below, a deep level stays put while those edges move, so its depth changes by that edge's shift.", "With r²SCAN, VASP also relaxed the states that are stable or nearly so in a larger supercell, of 160 atoms whose images lie 12.2 Å apart, and corrected them likewise. That changed their energies by +0.02 eV at +1 with the hole trapped and −0.05 eV at 0. The results include those changes, while the structures and the relaxation that follows a capture are the first cell's. Any other charge takes the change of the nearest one that was repeated without a trapped carrier. Counting from the valence-band top, the first cell alone gave (+1/0) at 0.88 eV. Not all of that is settled.", "At a charge of 0, it has 6 O at 2.23 to 2.45 Å, where Ga had 6 O at 1.94 to 2.08 Å, and lies 0.3 Å off the site. At a charge of +1 the defect has the localised hole. It is shared by two O, which close from 2.77 to 2.40 Å and hold 47% and 33% of its orbital.", "The following capture's numbers are only for information, and aren't settled, since the energy of one of its two charges isn't. At a charge of +1 the defect can capture an electron from the conduction-band bottom, which frees 3.38 eV. The atoms then move, by 2.9 amu^½ Å in mass-weighted distance, and give 1.14 eV to phonons, so the emission peaks at 2.25 eV. Of that relaxation, 0.34 eV is the correction for the cell's size, mostly for the ions' polarisation beyond it. The motion and its forces are only those within the cell. By the forces that set off that motion, the phonons' mean energy is 59 meV, and so the Huang–Rhys factor is 19. That makes the band 0.61 eV wide at half its height in the cold, and 0.67 eV at 300 K. The two states' parabolas cross 1.1 eV up, which is the classical barrier to capture without light. Any error in HSE06's gap passes into these energies.", "At a charge of +2 at least one starting structure didn't settle, or moved atoms too far out for this cell, and is left out. Where La has a partly filled d or f shell, its levels are less sure, since r²SCAN misplaces such a shell.", "A hole traps itself beside it by 0.81 eV, and in the perfect crystal by 0.68 eV, so the defect hardly binds it, and the energy and levels at a charge of +1 aren't counted.", "These numbers aren't settled, and are only for information. With the Fermi level at the valence-band top, the formation energy came out at 2.56 eV at a charge of +2 and 1.65 eV at +1. A localised carrier's energy is from an orbital of the distorted cell without it, and moves with its band edge from r²SCAN to HSE06. Counted from the valence-band top, the runs put the level (+1/0) at 0.81 eV.", "O₂ is taken as no richer than at 1000 K and 1 bar, and all else is at 0 K.", "The supercell's shape and volume were held, and the strain around this La reaches its images, so the formation energies may be too high or too low.", "HSE06 often makes so wide a gap too narrow, by a few tenths of an eV or, in the widest, by over 2 eV, so levels may lie further from one edge or both than is given, and one just inside the true gap may be missed. The edges' error also passes into the formation energies of charged states, and of those with a shallow or localised carrier.", "The chemical potentials rest on energies at 0 K in r²SCAN, by our DFT code, of the elements, the host and any competing phases, each relaxed within its symmetry and searched for lower magnetic states in small cells. Those phases were picked from lists of known and predicted crystals by earlier calculations and learned potentials' estimates, so one may have been missed. Unmeasured cells that seem to be only the host with a little of the guest weren't counted.", "The formation energy depends only on the difference between the two chemical potentials, and other pairs may give the same.", "The potentials depend on a compound of which our lists have no measured structure. If it isn't really so stable, the defect would usually cost less."], "on HSE06": ["Our DFT code then relaxed the perfect cell and four of the defect's structures in HSE06, on the same lattice. The perfect cell's atoms moved by up to 0.02 Å, which gained 0.03 eV, and the defect's structures were given the same moves beforehand. The valence-band top and the gap of 4.21 eV are HSE06's by our DFT code for the crystal's own cell, whose atoms were relaxed likewise, but on a k-mesh and with its symmetry kept. That widened the gap by 0.01 eV.", "The study in r²SCAN has these doubts. A hole traps itself beside it by 0.81 eV, and in the perfect crystal by 0.68 eV, so the defect hardly binds it, and the energy and levels at a charge of +1 aren't counted. The hybrid started only from its structures, so a level beside a charge of +1 isn't settled here either.", "At each structure's end our DFT code searched for a lower electronic state, with the net spin free. The atoms were held in that search, so it can miss a state that is lower only once they have moved. For the states that count it found none more than 0.03 eV lower.", "With r²SCAN, VASP also relaxed the states that are stable or nearly so in a larger supercell, of 160 atoms whose images lie 12.2 Å apart, and corrected them likewise. That changed their energies by +0.02 eV at +1 and −0.05 eV at 0. HSE06 wasn't run in that cell, and its energies at those charges are given the same changes. Any other charge takes the change of the nearest one that was repeated without a trapped carrier. Where its own hole is spread and not trapped, that state takes the change of the one without it.", "As the Fermi level rises through the gap, the defect's charge seems to go from +1 to 0. (+1/0) isn't settled, and came out 0.40 eV above the valence-band top and 3.81 eV below the conduction-band bottom. No negative state was found to be stable in the gap.", "Counting from the valence-band top, the study from r²SCAN's energies, in HSE06's gap of 4.20 eV on r²SCAN's structure, has (+1/0) at 0.81 eV. That study's energy at a charge of +1 isn't plain r²SCAN's, whose self-interaction tends to spread a carrier. The trapped hole's energy is taken from its orbital, as calculated in the same structure without that carrier. Not all of that study's levels are settled.", "At a charge of 0, it has 6 O at 2.23 to 2.43 Å, where Ga had 6 O at 1.94 to 2.08 Å, and lies 0.3 Å off the site. At a charge of +1, with one unpaired electron and 87% of the atoms' spin on two O, it has 6 O at 2.23 to 2.48 Å, where Ga had 6 O at 1.94 to 2.08 Å, and lies 0.4 Å off the site.", "At a charge of +2 it can rearrange, but the best such structure that was found misses being stable by 0.17 eV where it comes nearest: it has 6 O at 2.20 to 2.49 Å, where Ga had 6 O at 1.94 to 2.08 Å, and lies 0.5 Å off the site, and 2 O atoms have moved 0.9 Å off their sites, and two O have formed a bond of 1.47 Å.", "The defect's own relaxation in HSE06 gained 0.06 eV at +2, 0.04 eV at +1 and 0.02 eV at 0. With self-interaction taken out, the study in r²SCAN traps a hole 0.81 eV from the valence-band top, at a charge of +1. Methods can differ by half an eV or more on such a carrier, even on one structure.", "The following capture's numbers are only for information, and aren't settled, since its level isn't. At a charge of +1 the defect can capture an electron from the conduction-band bottom, which frees 3.81 eV. The atoms then move, by 3.0 amu^½ Å in mass-weighted distance, and give 1.35 eV to phonons, so the emission peaks at 2.46 eV. Of that relaxation, 0.32 eV is the correction for the cell's size, mostly for the ions' polarisation beyond it. The motion and its forces are only those within the cell. By the forces that set off that motion, the phonons' mean energy is 59 meV, and so the Huang–Rhys factor is 23. That makes the band 0.66 eV wide at half its height in the cold, and 0.73 eV at 300 K. The two states' parabolas cross 1.1 eV up, which is the classical barrier to capture without light. Any error in HSE06's gap passes into these energies.", "At a charge of +2 at least one starting structure didn't settle, or moved atoms too far out for this cell, and is left out. Where La has a partly filled d or f shell, its levels are less sure, since its starting structures and spins come from semilocal functionals, and a hybrid too can misplace such a shell.", "HSE06 often makes so wide a gap too narrow, by a few tenths of an eV or, in the widest, by over 2 eV, so levels may lie further from one edge or both than is given, and one just inside the true gap may be missed.", "The search can miss holes that are trapped on separate anions, and the hybrid was given a further start for them only where its notes say so, on one choice of atoms. So a state with several holes may lie lower than any here, by some tenths of an eV or more, which would move or add levels on the valence band's side."], "on DD-RSH-CAM": ["Our DFT code then relaxed the perfect cell and four of the defect's structures in DD-RSH-CAM, on the same lattice. The perfect cell's atoms moved by up to 0.06 Å, which gained 0.18 eV, and the defect's structures were given the same moves beforehand. The valence-band top and the gap of 5.72 eV are DD-RSH-CAM's by our DFT code for the crystal's own cell, whose atoms were relaxed likewise, but on a k-mesh and with its symmetry kept. That widened the gap by 0.04 eV. DD-RSH-CAM's share of exact exchange falls from 100% at short range to 26% at long range, which is the inverse of the crystal's electronic permittivity, and is half way between at 0.3 Å.", "The study in r²SCAN has these doubts. A hole traps itself beside it by 0.81 eV, and in the perfect crystal by 0.68 eV, so the defect hardly binds it, and the energy and levels at a charge of +1 aren't counted. The hybrid started only from its structures, so a level beside a charge of +1 isn't settled here either.", "At a charge of +2, some of the holes are in a bond between the host's own O atoms. In DD-RSH-CAM the lowest such bond that we found in the perfect crystal, calculated likewise, has its own level (+2/0) 1.40 eV above the valence-band top. The defect's state in DD-RSH-CAM lies 0.45 eV higher than it would with such holes in such bonds far away (by that bond's energy in the first supercell), so they are taken as the host's, and that method counts no charge from +2 up. Whether a charge more positive than +1 is stable isn't known.", "At each structure's end our DFT code searched for a lower electronic state, with the net spin free. The atoms were held in that search, so it can miss a state that is lower only once they have moved. For the states that count it found none more than 0.03 eV lower.", "With r²SCAN, VASP also relaxed the states that are stable or nearly so in a larger supercell, of 160 atoms whose images lie 12.2 Å apart, and corrected them likewise. That changed their energies by +0.02 eV at +1 and −0.05 eV at 0. DD-RSH-CAM wasn't run in that cell, and its energies at those charges are given the same changes. Any other charge takes the change of the nearest one that was repeated without a trapped carrier. Where its own hole is spread and not trapped, that state takes the change of the one without it.", "As the Fermi level rises through the gap, the defect's charge seems to go from +2 to +1, then 0. (+2/+1) isn't settled, and came out 0.82 eV above the valence-band top and 4.90 eV below the conduction-band bottom. (+1/0) isn't settled, and came out 1.54 eV above the valence-band top and 4.18 eV below the conduction-band bottom. No negative state was found to be stable in the gap.", "Counting from the valence-band top, the study from r²SCAN's energies, in HSE06's gap of 4.2 eV, has (+1/0) at 0.81 eV. That puts (+1/0) 3.38 eV below HSE06's conduction-band bottom. That study's energy at a charge of +1 isn't plain r²SCAN's, whose self-interaction tends to spread a carrier. The trapped hole's energy is taken from its orbital, as calculated in the same structure without that carrier. Not all of that study's levels are settled.", "At a charge of 0, it has 6 O at 2.24 to 2.45 Å, where Ga had 6 O at 1.93 to 2.08 Å, and lies 0.3 Å off the site. At a charge of +1, with one unpaired electron and 86% of the atoms' spin on one O, it has 6 O at 2.26 to 2.48 Å, where Ga had 6 O at 1.93 to 2.08 Å, and lies 0.3 Å off the site. At a charge of +2, it has 6 O at 2.22 to 2.47 Å, where Ga had 6 O at 1.93 to 2.08 Å, and lies 0.5 Å off the site, and 2 O atoms have moved 0.9 Å off their sites, and two O have formed a bond of 1.44 Å.", "The defect's own relaxation in DD-RSH-CAM gained 0.15 eV at +2, 0.26 eV at +1 and 0.04 eV at 0. With self-interaction taken out, the study in r²SCAN traps a hole 0.81 eV from the valence-band top, at a charge of +1. Methods can differ by half an eV or more on such a carrier, even on one structure.", "The following capture's numbers are only for information, and aren't settled, since its level isn't. At a charge of +1 the defect can capture an electron from the conduction-band bottom, which frees 4.18 eV. The atoms then move, by 3.1 amu^½ Å in mass-weighted distance, and give 1.55 eV to phonons, so the emission peaks at 2.63 eV. Of that relaxation, 0.31 eV is the correction for the cell's size, mostly for the ions' polarisation beyond it. The motion and its forces are only those within the cell. By the forces that set off that motion, the phonons' mean energy is 51 meV, and so the Huang–Rhys factor is 31. That makes the band 0.66 eV wide at half its height in the cold, and 0.76 eV at 300 K. The two states' parabolas cross 1.1 eV up, which is the classical barrier to capture without light. Any error in DD-RSH-CAM's gap passes into these energies.", "At a charge of +2 at least one starting structure didn't settle, or moved atoms too far out for this cell, and is left out. Where La has a partly filled d or f shell, its levels are less sure, since its starting structures and spins come from semilocal functionals, and a hybrid too can misplace such a shell.", "In our tests on oxides of Zn, Cd or main-group metals, DD-RSH-CAM's gap was usually wider than the measured one, in nine of them by 0.7 eV on average. So this gap may be too wide, and levels may lie nearer one edge or both than is given.", "The search can miss holes that are trapped on separate anions, and the hybrid was given a further start for them only where its notes say so, on one choice of atoms. So a state with several holes may lie lower than any here, by some tenths of an eV or more, which would move or add levels on the valence band's side.", "This La has no valence electron left to give once the defect's charge is 0, so at +2 the further holes are on the host's atoms."]}, "run_times": ["HSE06 single point, with a search for lower states, in our DFT code (80 atoms): 228 s on 8 vCPUs (AMD EPYC).", "HSE06 relaxation, with a search for lower states, in our DFT code (80 atoms): 163 s on 8 vCPUs (AMD EPYC).", "HSE06 band edges of the host in our DFT code (10 atoms): 18 s on 16 vCPUs (AMD EPYC).", "HSE06 relaxation of the host's own cell in our DFT code (10 atoms): 97 s on 8 vCPUs (Intel Xeon).", "HSE06 band edges of the host in our DFT code (10 atoms): 29 s on 8 vCPUs (AMD EPYC).", "HSE06 relaxation, with a search for lower states, in our DFT code, 3 runs (80 atoms): 15 to 43 s each on one H100.", "HSE06 relaxation, with a search for lower states, in our DFT code (80 atoms): 26 s on one H200.", "DD-RSH-CAM single point, with a search for lower states, in our DFT code (80 atoms): 378 s on 8 vCPUs (AMD EPYC).", "DD-RSH-CAM relaxation, with a search for lower states, in our DFT code (80 atoms): 300 s on 8 vCPUs (AMD EPYC).", "DD-RSH-CAM band edges of the host in our DFT code (10 atoms): 24 s on 16 vCPUs (AMD EPYC).", "DD-RSH-CAM relaxation of the host's own cell in our DFT code (10 atoms): 240 s on 8 vCPUs (Intel Xeon).", "DD-RSH-CAM band edges of the host in our DFT code (10 atoms): 210 s on 8 vCPUs (Intel Xeon).", "DD-RSH-CAM relaxation, with a search for lower states, in our DFT code, 3 runs (80 atoms): 25 to 49 s each on one H100.", "DD-RSH-CAM relaxation, with a search for lower states, in our DFT code (80 atoms): 57 s on one H200.", "HSE06 single point, with a search for lower states, in our DFT code (80 atoms): 11 s on one H100.", "DD-RSH-CAM single point, with a search for lower states, in our DFT code (80 atoms): 17 s on one H100.", "HSE06 single point of a reference in our DFT code, 2 runs (4 atoms): 37 to 67 s each on 8 vCPUs (AMD EPYC).", "r²SCAN single point, with a search for lower states, in our DFT code, 3 runs (80 atoms): 55 to 74 s each on 8 vCPUs (AMD EPYC, Intel Xeon).", "r²SCAN single point of a reference in our DFT code, 2 runs (4 atoms): 4 to 5 s each on 8 vCPUs (AMD EPYC)."]}